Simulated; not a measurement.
{"formula": "CsHS6", "space_group": "P-1", "property": "relaxed structure and formation energy", "method": {"name": "r²SCAN+rVV10", "program": "dft"}, "notes": ["A learned potential took the relaxation's first steps, and DFT finished it. No distortion of lower symmetry was looked for, except any that an order of spins or orbitals brings, so the crystal may be unstable against one.", "The hull is built from a list of measured and predicted phases of these elements, in the same method. Most of those were relaxed by a learned potential and then loosely by DFT, which in a few left the potential's cell as it was.", "A label such as Cs1 counts that element's sites, in the structure's order.", "The formation energy is relative to bcc Cs, H₂ molecules and orthorhombic S₈.", "Our list of phases has no other structure of this formula, so none was compared.", "The gap in r²SCAN+rVV10 is typically 20 to 30% too narrow, by our tests."], "structure": {"cell": {"a": 7.037, "b": 10.805, "c": 10.786, "alpha": 75.54, "beta": 87.93, "gamma": 79.79}, "sites": [["Cs", "2i", 0.1792, 0.2986, 0.4056], ["Cs", "2i", 0.3216, 0.6703, 0.0672], ["H", "2i", 0.1661, 0.3953, 0.8677], ["H", "2i", 0.3369, 0.6016, 0.5705], ["S", "2i", 0.0942, 0.2123, 0.7559], ["S", "2i", 0.1475, 0.3728, 0.0577], ["S", "2i", 0.1852, 0.0615, 0.0586], ["S", "2i", 0.1956, 0.3863, 0.7372], ["S", "2i", 0.2114, 0.9314, 0.4225], ["S", "2i", 0.2069, 0.7936, 0.7336], ["S", "2i", 0.2826, 0.6185, 0.4379], ["S", "2i", 0.2841, 0.0684, 0.8724], ["S", "2i", 0.3109, 0.1925, 0.1214], ["S", "2i", 0.3237, 0.9306, 0.6], ["S", "2i", 0.3911, 0.7857, 0.3631], ["S", "2i", 0.3776, 0.6176, 0.7429]], "relaxed_in": "r²SCAN+rVV10", "before_relaxation": {"source": "a guess, made by putting other elements into another crystal's structure, and relaxing or resizing it with learned potentials", "space_group": "P-1", "cell": {"a": 7.274, "b": 11.203, "c": 11.289, "alpha": 75.59, "beta": 88.03, "gamma": 80.16}, "sites": [["Cs", "2i", 0.1851, 0.2842, 0.3973], ["Cs", "2i", 0.3048, 0.6784, 0.0549], ["H", "2i", 0.1675, 0.4044, 0.8626], ["H", "2i", 0.3343, 0.6006, 0.5788], ["S", "2i", 0.1133, 0.2276, 0.7567], ["S", "2i", 0.1295, 0.3717, 0.0662], ["S", "2i", 0.1917, 0.0725, 0.0459], ["S", "2i", 0.213, 0.3945, 0.7443], ["S", "2i", 0.22, 0.9178, 0.4294], ["S", "2i", 0.2242, 0.7841, 0.7281], ["S", "2i", 0.2647, 0.6134, 0.4587], ["S", "2i", 0.2897, 0.0846, 0.868], ["S", "2i", 0.3019, 0.2021, 0.1108], ["S", "2i", 0.329, 0.9203, 0.5979], ["S", "2i", 0.3779, 0.7701, 0.3764], ["S", "2i", 0.4017, 0.6181, 0.7459]]}}, "values": {"formation_energy_eV_per_atom": -0.382, "energy_above_hull_meV_per_atom": 0, "cohesive_energy_eV_per_atom": 3.08, "band_gap_eV": 1.76, "gap_is_direct": false, "least_direct_gap_eV": 1.79, "density_g_per_cm3": 2.77, "volume_Å3_per_atom": 24.42, "magnetic_order": "none", "dimensions_of_bonding": 3, "is_polar": false, "nearest_neighbours_Å": {"H–S": 1.44, "S–S": 2.04, "Cs–S": 3.53}, "neighbours": {"Cs1": "15 S at 3.55 to 4.15 Å [2 more S at 4.52 to 4.55 Å]", "Cs2": "15 S at 3.53 to 4.26 Å [1 more S at 4.46 Å]", "H1": "1 S at 1.44 Å, facing 1 S at 2.00 Å (S–H···S 169°)", "H2": "1 S at 1.45 Å, facing 1 S at 1.95 Å (S–H···S 167°)", "S1, S5, S10 and S11": "2 S at 2.05 to 2.09 Å (105 to 107° apart) and 2 Cs at 3.65 to 4.11 Å", "S2": "1 H at 2.00 Å (bonded to another atom), 1 S at 2.05 Å and 4 Cs at 3.64 to 3.91 Å", "S3": "2 S at 2.05 and 2.09 Å (106° apart) and 2 Cs at 4.14 and 4.20 Å", "S4 and S7": "1 H at 1.44 to 1.45 Å, 1 S at 2.05 to 2.09 Å and 3 Cs at 3.68 to 3.94 Å", "S6 and S9": "2 S at 2.04 to 2.06 Å (108° apart) and 2 Cs at 3.53 to 3.58 Å", "S8": "2 S at 2.05 and 2.09 Å (106° apart) and 1 Cs at 4.26 Å", "S12": "1 H at 1.95 Å (bonded to another atom), 1 S at 2.04 Å and 3 Cs (1 at 3.61, 1 at 3.63 and 1 at 3.68 Å)"}, "lowest_mixture_of_other_formulas": [{"formula": "CsS3", "space_group": "P-1", "share_of_atoms": 0.5, "formation_energy_eV_per_atom": -0.687, "structure_is_from": "the Materials Project"}, {"formula": "S", "share_of_atoms": 0.312}, {"formula": "H2S", "space_group": "Pbcm", "share_of_atoms": 0.188, "formation_energy_eV_per_atom": -0.175, "structure_is_from": "the Materials Project"}], "energy_above_that_mixture_meV_per_atom": -6}, "notes_on_the_results": {"notes": ["The relaxed crystal is itself among the listed phases, one built by analogy with a form of CsCuS₆.", "No moments survive from a start with parallel spins.", "The band gap is indirect, from a point near k = (0.06, 0.33, 0.28) to the zone-boundary point k = (0.5, 0, 0). The least direct gap lies at the zone-boundary point k = (0.5, 0, 0). Here k is in the reciprocal axes of the conventional cell."], "on_the_method": {"known_error": "On compounds with a large volume per atom in our tests, it missed measured formation enthalpies by 0.06 eV per atom and volumes by 1.7% on average. Its competing phases and elements may have used any of our builds. Put on one zero, their energies agreed within 0.13 meV per atom in nine of ten, but about one magnetic run in fifty ended in another state."}}, "run_times": {"relaxation_and_ground_state": ["The learned potential PET-MAD, first guess at the structure, which DFT may not use (32 atoms): 18 s on 4 vCPUs (AMD EPYC).", "r²SCAN+rVV10 single point, 2 runs (32 atoms): 17 s (12 k-points, spin-polarised) and 26 s (60 k-points) on 16 vCPUs (Intel Xeon).", "r²SCAN+rVV10 relaxation (32 atoms, 12 k-points, 14 steps): 40 s on 16 vCPUs (Intel Xeon).", "r²SCAN+rVV10 single point with band energies, 2 runs (32 atoms, 18 k-points): 13 s (bands at 38 k-points) and 30 s (bands at 70 k-points) on 16 vCPUs.", "Together these used 35 vCPU-minutes."]}}